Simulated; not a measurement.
{"formula": "Co4Ni4Pt5", "space_group": "I4/m", "property": "relaxed structure and formation energy", "method": {"name": "r²SCAN", "program": "dft", "known_error": "On magnetic metals in our tests, it missed measured formation enthalpies by 0.08 eV per atom and volumes by 2% on average. Its competing phases and elements may have used any of our builds. Put on one zero, their energies agreed within 0.13 meV per atom in nine of ten, but about one magnetic run in fifty ended in another state."}, "notes": ["A learned potential took the relaxation's first steps, and DFT finished it. No distortion of lower symmetry was looked for, except any that an order of spins or orbitals brings, so the crystal may be unstable against one.", "The values with spin–orbit coupling rest on a further run, with no atom moved and the spins started along c. All the others leave it out.", "The hull is built from a list of measured and predicted phases of these elements, in the same method. Most of those were relaxed by a learned potential and then loosely by DFT, which in a few left the potential's cell as it was.", "In our tests the cohesive energies of 22 transition metals missed by 0.4 eV per atom on average, and a compound carries its elements' errors in proportion.", "The states at the Fermi level are averaged over about 0.1 eV.", "A label such as Pt1 counts that element's sites, in the structure's order.", "The formation energy is relative to ferromagnetic fcc Co (lower in r²SCAN than its usual form), ferromagnetic fcc Ni and fcc Pt.", "Our list of phases has no other structure of this formula, so none was compared.", "r²SCAN puts the magnetic metals Cr, Fe and Co too low in energy beside many of their compounds, so one that has been made can seem unstable, most of all where that element is among its competing phases. In our tests, the formation energies of CoSb, Co₂P, Zr₂Co, HfCo₂, FeGe, FeSi and Cr₃Si lay about 0.1 to 0.2 eV per atom above measured ones, but those of Pt's alloys with Cr or Fe (CrPt₃, FePt, FePt₃ and Fe₃Pt) lay about as far below.", "r²SCAN can give a metal moments that are too large, or that the real one lacks, and can choose the wrong order."], "structure": {"cell": {"a": 9.418, "c": 3.726}, "sites": [["Co", "8h", 0.1618, 0.2344, 0], ["Ni", "8h", 0.0689, 0.6127, 0], ["Pt", "2a", 0, 0, 0], ["Pt", "8h", 0.293, 0.4643, 0]], "relaxed_in": "r²SCAN", "before_relaxation": {"source": "a calculated one from the Alexandria database", "space_group": "I4/m", "cell": {"a": 9.538, "c": 3.713}, "sites": [["Co", "8h", 0.1602, 0.2346, 0], ["Ni", "8h", 0.0729, 0.6124, 0], ["Pt", "2a", 0, 0, 0], ["Pt", "8h", 0.2942, 0.461, 0]]}}, "values": {"formation_energy_eV_per_atom": -0.082, "energy_above_hull_meV_per_atom": 46, "cohesive_energy_eV_per_atom": 5.15, "band_gap_eV": 0.0, "states_at_fermi_level_per_eV_per_atom": 0.66, "unenhanced_sommerfeld_coefficient_mJ_per_K2_per_mol_of_atoms": 1.56, "density_g_per_cm3": 14.53, "volume_Å3_per_atom": 12.71, "magnetic_order": "ferromagnetic", "kind_of_order_is_decided_in_this_method": true, "net_moment_μB_per_formula_unit": 13.2, "formation_energy_with_spin_orbit_eV_per_atom": -0.075, "band_gap_with_spin_orbit_eV": 0.0, "states_at_fermi_level_with_spin_orbit_per_eV_per_atom": 0.68, "dimensions_of_bonding": 3, "is_polar": false, "nearest_neighbours_Å": {"Co–Pt": 2.49, "Ni–Ni": 2.49}, "neighbours": {"Co": "6 Pt at 2.49 to 2.68 Å, 2 Co at 2.51 Å and 4 Ni (1 at 2.61, 1 at 2.63 and 2 at 2.67 Å) [cuboctahedron]", "Ni": "5 Ni (1 at 2.49 and 4 at 2.56 Å), 3 Pt (1 at 2.53 and 2 at 2.54 Å) and 4 Co (1 at 2.61, 1 at 2.63 and 2 at 2.67 Å) [cuboctahedron]", "Pt1": "4 Co at 2.68 Å and 8 Pt at 2.72 Å [cuboctahedron]", "Pt2": "5 Co (1 at 2.49, 2 at 2.64 and 2 at 2.67 Å), 3 Ni (1 at 2.53 and 2 at 2.54 Å) and 4 Pt (2 at 2.72 and 2 at 2.80 Å) [cuboctahedron]"}, "lowest_mixture_of_other_formulas": [{"formula": "Co2NiPt", "space_group": "Cmcm", "share_of_atoms": 0.462, "formation_energy_eV_per_atom": -0.117, "structure_is_from": "our own calculations"}, {"formula": "Co2Ni3Pt5", "space_group": "C2/m", "share_of_atoms": 0.385, "formation_energy_eV_per_atom": -0.14, "structure_is_from": "Alexandria"}, {"formula": "NiPt", "space_group": "P4/mmm", "share_of_atoms": 0.154, "formation_energy_eV_per_atom": -0.132, "structure_is_from": "the Materials Project"}], "energy_above_that_mixture_meV_per_atom": 46}, "run_times": {"relaxation_and_ground_state": ["The learned potential PET-OMat, first guess at the structure, which DFT may not use (13 atoms): 8 s on 4 vCPUs (Intel Xeon).", "r²SCAN single point, 2 runs (13 atoms): 19 s (324 k-points, light settings) and 28 s (81 k-points, spin-polarised) on 4 vCPUs (Intel Xeon).", "r²SCAN single point, 13 runs (spin-polarised): from 8 s (13 atoms, 324 k-points, light settings) to 62 s (52 atoms, 96 k-points, light settings) on 16 vCPUs, summing to 5.2 min.", "r²SCAN relaxation, 3 runs (spin-polarised, 7 steps): from 31 s to 61 s (both of those: 13 atoms, 320 k-points) on 16 vCPUs (Intel Xeon), summing to 2.1 min.", "r²SCAN single point (13 atoms, 324 k-points, spin-polarised, light settings): 11 min on 16 vCPUs (AMD EPYC).", "r²SCAN single point with band energies (13 atoms, 648 k-points, bands at 195 k-points, spin-polarised): 34 s on 16 vCPUs (AMD EPYC).", "r²SCAN single point with density of states (13 atoms, 135 k-points, 1,080-point k-mesh for the density of states, spin-polarised): 14 s on 16 vCPUs (AMD EPYC).", "r²SCAN+SOC single point with density of states (13 atoms, 135 k-points, 1,080-point k-mesh for the density of states): 61 s on 16 vCPUs (AMD EPYC).", "Together these used 5.5 vCPU-hours."]}}